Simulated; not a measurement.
{"formula": "YFe3Si2", "space_group": "P6/mmm", "property": "altermagnetism and spin splitting", "method": {"name": "r²SCAN", "program": "dft", "known_error": "Its classing of a given order agreed with a second analysis for all 137 antiferromagnets in our tests, so it is as sure as the calculated order and structure."}, "notes": ["The remaining notes are on the crystal's structure and ground state.", "r²SCAN puts the magnetic metals Cr, Fe and Co too low in energy beside many of their compounds, so one that has been made can seem unstable, most of all where that element is among its competing phases.", "r²SCAN can give a metal moments that are too large, or that the real one lacks, and can choose the wrong order."], "values": {"is_altermagnet": false, "largest_spin_moment_within_a_sphere_μB": 2.29}, "structure": {"cell": {"a": 5.119, "c": 3.793}, "sites": [["Y", "1a", 0, 0, 0], ["Fe", "3g", 0.5, 0, 0.5], ["Si", "2c", "1/3", "2/3", 0]], "relaxed_in": "r²SCAN", "starting_structure": "a calculated one from the Alexandria database"}, "ground_state": {"method": "r²SCAN", "program": "dft", "energy_above_hull_meV_per_atom": 35, "magnetic_order": "antiferromagnetic"}, "notes_on_the_results": {"notes": ["In the calculated order, spins are parallel out to 2.56 Å, and opposed in all of the Fe–Fe pairs at 3.79 Å and in none at 4.43 Å. The real crystal's pattern can be another.", "It isn't an altermagnet, since a translation takes one spin's atoms to the other's, which makes the two spins' bands the same at every k-point. None of the orders that were searched is one.", "The remaining notes are on the crystal's structure and ground state.", "The crystal lies 35 meV per atom above another structure of this formula, one from Alexandria in space group P6_3/mmc."]}}